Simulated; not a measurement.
{"material": "amorphous Sb₁₄Ge₁₃Te₇₃", "nominal_atomic_percent": {"Ge": 13.0, "Sb": 14.0, "Te": 73.0}, "how_its_cells_were_made": "A learned potential (a NEP) cooled 6 melts of about 100 atoms (starting temperature 1200 K) at 0.7 to 2.1 K/ps, under 0.3 GPa, and another, PET-MAD, annealed them. VASP, in r²SCAN+rVV10 without spin, then relaxed each glass's atoms and volume at 0 K. The melts were cooled under a load, which was chosen to bring six trial glasses near their measured densities. So fast a quench leaves more disorder than a real glass has, and the composition may really crystallise or unmix.", "cell": "Number 2 of 4. One cell's values scatter about the glass's.", "atoms_in_the_cell": {"Ge": 13, "Sb": 14, "Te": 73}, "structure": {"method": "A learned potential's quench, last relaxed in r²SCAN+rVV10 by our DFT code.", "cubic_cell_side_angstrom": 15.25, "positions_angstrom": {"Ge": [[4.4, 5.85, 4.74], [13.86, 5.31, 1.46], [11.65, 6.68, 1.19], [5.72, 2.69, 1.87], [0.33, 4.9, 4.38], [8.84, 9.66, 1.57], [6.71, 3.65, 11.12], [9.14, 5.39, 9.39], [3.7, 5.06, 0.66], [0.25, 13.43, 4.85], [6.05, 0.51, 14.26], [1.51, 4.22, 8.47], [14.1, 7.09, 13.65]], "Sb": [[12.8, 0.07, 14.15], [8.76, 13.7, 6.51], [5.21, 1.68, 6.84], [8.39, 6.55, 5.67], [8.57, 9.79, 8.26], [0.6, 13.1, 0.44], [9.91, 4.73, 13.32], [12.03, 7.41, 7.45], [9.81, 2.06, 1.14], [4.26, 13.2, 7.5], [3.2, 1.22, 10.62], [12.34, 10.34, 10.44], [7.12, 6.5, 1.82], [11.9, 14.25, 3.03]], "Te": [[6.07, 4.28, 15.0], [9.15, 12.98, 10.76], [13.99, 8.62, 4.56], [10.6, 5.0, 6.99], [2.69, 3.69, 4.45], [11.48, 9.17, 2.11], [1.59, 14.2, 12.9], [6.97, 10.55, 10.68], [0.08, 3.87, 14.94], [10.74, 12.14, 8.65], [1.94, 5.7, 14.1], [11.49, 1.54, 7.98], [9.83, 5.23, 2.37], [6.56, 3.95, 3.97], [4.08, 7.05, 2.3], [13.29, 6.05, 10.63], [0.64, 1.51, 12.0], [7.26, 0.49, 5.1], [12.96, 15.25, 9.83], [3.59, 1.39, 14.17], [7.69, 8.27, 14.9], [14.8, 11.81, 2.89], [4.82, 10.61, 8.89], [4.12, 3.92, 11.08], [6.93, 7.38, 7.94], [10.86, 15.24, 11.54], [6.44, 13.61, 12.84], [3.62, 5.76, 8.31], [14.66, 0.32, 1.16], [13.16, 14.09, 5.9], [11.04, 3.89, 10.89], [10.17, 8.74, 5.74], [4.19, 9.08, 5.52], [3.4, 7.87, 11.16], [7.71, 12.13, 1.48], [14.87, 5.13, 6.92], [12.71, 10.86, 6.12], [12.04, 3.1, 14.97], [13.55, 3.59, 3.42], [1.96, 10.19, 3.81], [14.21, 10.13, 8.36], [10.65, 8.02, 10.0], [7.0, 11.5, 6.37], [9.88, 12.51, 4.15], [1.68, 13.53, 8.72], [11.27, 7.27, 13.87], [10.71, 1.44, 3.74], [13.79, 1.56, 6.47], [1.61, 11.73, 6.35], [7.48, 6.01, 11.92], [2.45, 10.36, 10.37], [14.73, 12.73, 11.68], [1.3, 0.53, 4.61], [2.16, 7.36, 6.36], [7.33, 8.82, 3.59], [13.09, 12.41, 13.88], [6.77, 0.3, 1.53], [0.41, 4.44, 10.86], [2.02, 1.66, 8.09], [6.04, 11.54, 14.59], [14.63, 9.06, 0.31], [3.23, 13.77, 1.43], [10.42, 14.58, 0.24], [7.78, 1.75, 12.65], [4.22, 11.51, 2.68], [7.7, 3.14, 8.8], [5.81, 15.12, 8.96], [1.76, 10.12, 14.52], [14.65, 8.54, 11.44], [4.13, 15.22, 4.82], [0.33, 7.0, 2.68], [3.96, 8.57, 13.8], [2.97, 2.62, 1.62]]}}, "density": {"method": "The volume that VASP's r²SCAN+rVV10 gave after the learned potential's quench.", "known_error": "It was about 4% under the measured density in 32 chalcogenide glasses and films.", "g_per_cm3": 5.6}, "thermal_conductivity": {"method": "Calculated by the harmonic theory of Allen and Feldman, in r²SCAN+rVV10 without spin, by our plane-wave PAW DFT code. That relaxed the cell's atoms again at its volume, to 0.003 eV/Å, and found its force constants by perturbation theory, at 300 eV and Γ. They were interpolated to 4×4×4 wavevectors, with the long-ranged forces of the Born charges. A mode's diffusivity sums its couplings to the others by the heat flux, and we gave that sum's delta function a Gaussian's standard deviation of 0.26 meV, which is four spacings of the lower half of the modes. The modes have Bose–Einstein statistics, and the structure is frozen at every temperature. Anharmonicity, the long free paths of sound waves, any electrons' heat and a film's interfaces are left out.", "known_error": "It usually reads low, and it failed its check on changes. For about 35 chalcogenide glasses and films at room temperature, it gave a median of about 0.75 of the measured value, and 0.6 to 1.15 for eight in ten. Most bulk selenides read about 0.7, as did Ge₂Sb₂Te₅, the best-measured film, while one laboratory's films and two Te-rich glasses mostly read high. It followed the changes among bulk Ge–Ga–Se glasses, but among like tellurides it did worse than assuming none. Other temperatures are unchecked, and many such glasses soften or crystallise below 600 K.", "at_300_k_w_per_m_k": 0.136, "along_x_y_and_z_at_300_k_w_per_m_k": [0.142, 0.131, 0.134], "by_temperature_w_per_m_k": {"100 K": 0.128, "150 K": 0.133, "200 K": 0.134, "250 K": 0.135, "300 K": 0.136, "400 K": 0.136, "500 K": 0.136, "600 K": 0.137}}, "dielectric_response": {"method": "Perturbation theory in r²SCAN+rVV10 by our DFT code, on one shifted k-point, with the ions' part from the harmonic modes at Γ. One soft mode can dominate that part in a cell.", "known_error": "These weren't checked against measurements, and defect levels in a quenched cell's gap can inflate them. In 99 chalcogenide cells the electronic constant was a median 6% above that of a method in VASP, and the static one 9%. In this cell, the program warned that the k-points may be too few for this response.", "electronic_dielectric_constant": 20.1, "static_dielectric_constant": 42.6, "mean_born_charges_e": {"Ge": 2.27, "Sb": 3.59, "Te": -1.09}}, "notes_on_the_results": {"remarks": ["1 of the 6 melts showed Bragg peaks at first, and ended amorphous only when cooled again, faster.", "2 of the 6 melts ended with crystallites or stacked layers, and are left out."]}, "run_times": ["r²SCAN+rVV10 relaxation, perturbation theory with a field and Allen–Feldman sums in our DFT code (100 atoms): 5,678 s on 16 vCPUs (Intel Xeon)."]}